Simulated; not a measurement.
{"formula": "Bi2NiGeO6", "space_group": "R3", "property": "effective masses", "method": {"name": "r²SCAN+U without spin–orbit coupling or phonons, as the bare bands' conductivity masses, averaged over each edge's carriers at 300 K", "program": "The DFT code and BoltzTraP2 26.3.1"}, "notes": ["A carrier's mass is the harmonic mean over directions.", "The distance to the next band is the least at one k-point, among the states within 0.1 eV of the edge.", "The masses are averaged over magnetic domains.", "Spin–orbit coupling on its heavy atoms can change the masses markedly.", "The moments are held in their order, which a real crystal may have lost at 300 K. Another order, even of nearly the same energy, can halve or double a heavy mass.", "These masses can depend strongly on the U, and with the same U two codes differed by a quarter in one of our tests. Real carriers in such a crystal may hop as small polarons, which are left out.", "The remaining notes are on the crystal's structure and ground state.", "In our tests on oxides of divalent Mn or Ni, the gap in r²SCAN with a U was mostly too narrow, by up to 1.8 eV.", "With spin–orbit coupling a gap in r²SCAN+U is usually too narrow, so it needn't be nearer the real one than the gap without.", "r²SCAN+U can choose the wrong magnetic order, or give one to a crystal that really has none."], "caution": "Some of these results are doubtful; see the notes after them.", "structure": {"cell": {"a": 5.524, "c": 13.636}, "sites": [["Bi", "3a", 0, 0, 0], ["Bi", "3a", 0, 0, 0.5005], ["Ni", "3a", 0, 0, 0.2257], ["Ge", "3a", 0, 0, 0.721], ["O", "9b", 0.0006, 0.441, 0.4559], ["O", "9b", 0.115, 0.7487, 0.2945]], "relaxed_in": "r²SCAN+U (U = 2.4 eV on Ni)", "starting_structure": "a calculated one from the Alexandria database"}, "values": {"electron_mass_mₑ": 0.9, "electron_masses_by_direction_mₑ": {"in the ab plane": 0.93, "along c": 0.86}, "electron_density_of_states_mass_mₑ": 0.89, "effective_density_of_conduction_states_at_300_K_per_cm3": 2.1e+19, "distance_to_the_next_conduction_band_of_its_spin_eV": 0.2, "hole_mass_mₑ": 3.7, "hole_masses_by_direction_mₑ": {"in the ab plane": 2.9, "along c": 8.9}, "hole_density_of_states_mass_mₑ": 8.8, "effective_density_of_valence_states_at_300_K_per_cm3": 6.5e+20, "distance_to_the_next_valence_band_of_its_spin_eV": 0.06}, "ground_state": {"method": "r²SCAN+U", "program": "dft", "energy_above_hull_meV_per_atom": 66, "magnetic_order": "antiferromagnetic"}, "notes_on_the_results": {"notes": ["The magnetic cell is twice as large as the crystal's primitive cell. That folds the bands, so the next band can be the same one, brought from another wavevector."], "on_the_method": {"known_error": "We have no test on magnets or on bands as narrow as its holes', whose masses depend strongly on the functional and the U, and whose real carriers often hop as small polarons."}}, "run_times": {"this_property": ["r²SCAN+U single point with band energies, 6 runs (20 atoms, 200 k-points, spin-polarised): from 53 s (bands at 1 k-point) to 2.4 min (bands at 320 k-points) on 16 vCPUs (AMD EPYC), summing to 9.8 min.", "BoltzTraP2, band interpolation and Boltzmann transport (20 atoms, 14 bands, 627 irreducible k-points): 10 s on 4 vCPUs (Intel Xeon).", "Together these used 2.6 vCPU-hours."]}}